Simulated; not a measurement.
{"formula": "LiSr3BiO6", "space_group": "C2/c", "property": "Bader charges", "method": {"name": "r²SCAN, with Bader's analysis of the density", "program": "our DFT code", "known_error": "In our tests on over 100 crystals, our DFT code's and VASP's mean charges of an element differed by 0.01 e in the median, and by about 0.3 e at most, in perchlorates, where our DFT code's match a calculation with all the electrons."}, "notes": ["A Bader charge is not an oxidation state: in a salt it's usually smaller, and in an alloy it also counts how the atoms share the space.", "Our own script averages the atoms' charges, and gives any maximum of the density on a bond between two like atoms of a non-metal or metalloid to those atoms.", "The values leave out spin–orbit coupling.", "The remaining notes are on the crystal's structure and ground state.", "The gap in r²SCAN is typically 20 to 30% too narrow, by our tests."], "values": {"mean_charges_e": {"Li": 0.91, "Sr": 1.6, "Bi": 2.51, "O": -1.37}, "mean_basin_volumes_Å3": {"Li": 3.7, "Sr": 16.9, "Bi": 11.9, "O": 16.2}}, "structure": {"cell": {"a": 9.537, "b": 9.968, "c": 6.882, "beta": 93.45}, "sites": [["Li", "4e", 0, 0.7316, 0.25], ["Sr", "4e", 0, 0.0995, 0.25], ["Sr", "8f", 0.1768, 0.4247, 0.3971], ["Bi", "4c", 0.25, 0.25, 0], ["O", "8f", 0.0624, 0.3538, 0.0427], ["O", "8f", 0.1333, 0.0772, 0.9247], ["O", "8f", 0.2327, 0.312, 0.7084]], "relaxed_in": "r²SCAN", "starting_structure": "a calculated one from the Alexandria database"}, "ground_state": {"method": "r²SCAN", "program": "our DFT code", "energy_above_hull_meV_per_atom": 0, "magnetic_order": "none"}, "run_times": {"this_property": ["Our DFT code, r²SCAN single point with Bader charges (22 atoms, 128 k-points): 11 s on 16 vCPUs (AMD EPYC)."]}}